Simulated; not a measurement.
{"formula": "NbAuGa", "space_group": "P2_1/m", "property": "plasma frequency and Fermi velocity", "method": {"name": "r²SCAN", "program": "The DFT code and BoltzTraP2 26.3.1", "known_error": "In our tests on 28 metals, its plasma frequencies missed the measured ones by 13% in the median and were mostly too high, most of all in the magnets Fe and FeSn, at 1.7 and 2.6 times the measured."}, "notes": ["BoltzTraP2 interpolated the bands from 540 irreducible k-points. The sums over the Fermi surface are at 300 K, without spin–orbit coupling. The plasma frequency is Drude's, unscreened. All electrons are taken to have one mean free path λ, which isn't calculated. Correlations that make electrons heavier are left out."], "values": {"plasma_frequency_eV": 4.63, "rms_fermi_velocity_1e5_m_per_s": 6.4, "resistivity_times_mean_free_path_1e-16_ohm_m2": 15.2, "lowest_plasma_frequency_eV": 3.8, "highest_plasma_frequency_eV": 5.69, "resistivity_times_mean_free_path_along_best_axis_1e-16_ohm_m2": 10.3, "resistivity_times_mean_free_path_along_worst_axis_1e-16_ohm_m2": 22.7}, "structure": {"cell": {"a": 2.983, "b": 4.462, "c": 7.664, "beta": 95.76}, "sites": [["Nb", "2e", 0.1468, 0.25, 0.0988], ["Au", "2e", 0.7248, 0.25, 0.4238], ["Ga", "2e", 0.3601, 0.25, 0.7681]], "relaxed_in": "r²SCAN", "starting_structure": "a calculated one from the Alexandria database"}, "ground_state": {"method": "r²SCAN", "program": "dft", "energy_above_hull_meV_per_atom": 35, "magnetic_order": "none"}, "notes_on_the_results": {"notes": ["The plasma frequency is 5.69 eV along b, 4.19 at 29° from a and 3.80 at 13° from [101], with a root mean square of 4.63. On their own k-mesh, these sums have 0.34 states per eV and atom at the Fermi level.", "The resistivity times λ is 10.3 × 10⁻¹⁶ Ω m² along b, 17.8 at 21° from [10−1] and 22.7 at 26° from [101], with a harmonic mean of 15.2."]}, "run_times": {"this_property": ["r²SCAN single point with band energies, 3 runs (6 atoms, 462 k-points): from 7 s (bands at 224 k-points) to 11 s (bands at 540 k-points) on 16 vCPUs (AMD EPYC), summing to 26 s.", "BoltzTraP2, band interpolation and Boltzmann transport, 2 runs (6 atoms, 3 bands): 8 s (224 irreducible k-points) and 11 s (540 irreducible k-points) on 4 vCPUs (AMD EPYC).", "Together these used 8.2 vCPU-minutes."]}}